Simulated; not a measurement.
{"step": "Al(CH3)2(Cp)* → Al(CH3)2* + (Cp)*", "abbreviations": {"Cp": "cyclopentadienyl, C5H5"}, "face": "IrAl(110)", "about": "Part of a network of reactions for the thermal atomic layer deposition of IrAl on itself. The slab was cut from the crystal at rev-vdW-DF2's lattice (a = 3.006 Å), and is 6.5 Å thick, with its lowest 50% of atoms held and Al and Ir outermost. In rev-vdW-DF2 it had the lowest surface energy, by only 1 to 3%, of 8 endings of 5 low-index faces that aren't polar, each in its smallest cell, at chemical potentials midway between those of the film's equilibria with its two neighbouring solids. In rev-vdW-DF2's tests of this slab with Cl, CO and an adatom, a finer k-mesh than the energies' moved an energy of adsorption by up to 0.04 eV (2.2%), a wider cell (where the site was the same) by 0.02 eV (1.0%), and more held layers by 0.08 eV (4.1%), where the percentages are of those energies' mean size.", "method": "Plane-wave PAW DFT in our DFT code. rev-vdW-DF2 made the structures and vibrations, from starts that learned potentials proposed, and r²SCAN+rVV10, optB88-vdW and RPBE are single points on those structures. optB88-vdW is close kin to rev-vdW-DF2, so their agreement shows little, and RPBE has no dispersion, so it binds large fragments too weakly. A star marks what is adsorbed. Each fragment is alone in its cell on a clean face, where a film that grows is crowded and rough. Energies are electronic, with no zero-point energy unless they say so. The slab is Al32Ir32, with its lowest 32 atoms held, in a cell of 1.02 nm² by 25 Å, with a dipole correction. Its k-mesh is 2×2 shifted for structures and 3×3 for energies, which are extrapolated from a Gaussian smearing of 0.2 eV. Each energy had a search for lower electronic states. rev-vdW-DF2's also tested for a magnet, and the other methods have spin only where it found one. Wavenumbers are with the slab held still, so by the reduced mass the stretch of a bond to one of its atoms is too low, by up to about half where that atom is much the lighter. Reactants and products are each at their lowest found, and apart, from runs that aren't among those timed here. Free molecules and solids were relaxed in rev-vdW-DF2 too, in cells and meshes of their own, and each method has one cutoff for them and the slab. Atoms count as bonded within 1.22 times the sum of their covalent radii plus 0.1 Å, and hollows of different stacking aren't told apart.", "search": "The learned potential PET-MAD began 64 scans, and refined the lowest, which it also tried at 24 other places. Another learned potential climbed from 32 copies of the lowest tops. DFT tried 3 of the lowest paths, and a lower one may exist. Moves between sites and conformers are taken to be faster than the step. One calculator jumped between all these structures, which is the likely cause of any warning on its trajectory's energy.", "known_errors": ["Against 15 barriers of small molecules on Ru, Rh, Ir and NiAl, derived from measurements (three are those of functionals that match molecular beams, one of them RPBE), the mean absolute error was 0.41 eV (46% of the mean size) in rev-vdW-DF2, 0.50 (55%) in r²SCAN+rVV10, 0.35 (39%) in optB88-vdW and 0.16 (18%) in RPBE. On average rev-vdW-DF2 put the 7 from the gas 0.56 eV (77%) too low, the 5 splittings on the surface 0.29 eV (31%) too low and the 3 recombinations 0.28 eV (22%) too high. In rev-vdW-DF2, 29 differences between them of over 0.2 eV (0.87 on average) were 58% off, and 86% had the right sign. So rev-vdW-DF2 missed our pass mark (0.2 eV and 25%, with differences under 50% off and 85% right in sign). RPBE met it. Trends between faces are barely tested. No measured case had a halogen, a precursor or a large ligand, or was on Mo or a silicide.", "In all 26 whole reactions that were checked against tabulated enthalpies (of metal halides, carbonyls and RuO₄), all four methods put the way from the gaseous precursor to the film too far uphill, by a mean 1.6 to 1.9 eV a molecule (47% to 57% of the mean size). Their spread doesn't show this error, and how it's shared among the steps is unknown.", "A random 162 steps were searched again on PET-MAD alone, about three times as hard and from another seed. In rev-vdW-DF2 its top was over 0.1 eV lower (about 14% of a typical barrier) in 24, and that much higher in 11. Only 10 of the lower ones were converged saddles that lead to the products, and those were at most 0.5 eV lower.", "As a test of the program alone, VASP made r²SCAN+rVV10 single points on the same structures for 1099 steps of smaller fragments without spin. Its barriers differed from our DFT code's by a mean 0.004 eV (0.6% of their mean size), and by at most 0.03."], "outcome": "The top is a saddle that was converged on DFT's forces, with a negative curvature along its mode. DFT relaxations from its two sides gave the structures before and after it. Those could stop at 0.05 eV/Å, so either may be a shelf and no true minimum.", "top_above_the_reactants_eV": {"rev-vdW-DF2": 0.57, "r²SCAN+rVV10": 0.69, "optB88-vdW": 0.49, "RPBE": 0.46, "range": "0.23 eV, 42% of their mean size (0.20 eV without RPBE)"}, "top_above_the_free_molecule_eV": {"rev-vdW-DF2": -2.5, "r²SCAN+rVV10": -2.94, "optB88-vdW": -2.26, "RPBE": -0.73, "range": "2.21 eV, 105% of their mean size (0.68 eV without RPBE)", "signs": "agree"}, "reaction_energy_eV": {"rev-vdW-DF2": 0.26, "r²SCAN+rVV10": 0.39, "optB88-vdW": 0.19, "RPBE": 0.0, "range": "0.39 eV, 186% of their mean size (0.20 eV without RPBE)", "signs": "too near zero to tell"}, "rates": {"about": "By transition-state theory, at kT/h over the highest in free energy of the top and the two sides, with no tunnelling, diffusion or count of equivalent paths. Where two fragments meet, a constant is per site, and is to be multiplied by both coverages. The adsorbate's atoms vibrate harmonically on a rigid slab, with imaginary modes and those under 50 cm⁻¹ raised to that, which understates the entropy of what is loosely bound.", "°C": [200, 300, 400], "forward": {"rev-vdW-DF2_zero_point_change_to_the_top_eV": -0.02, "rev-vdW-DF2_prefactor_over_the_top_at_300_°C_per_s": "2.6e+13", "log10_rate_constant_per_s": {"rev-vdW-DF2": [7.5, 8.6, 9.4], "r²SCAN+rVV10": [6.2, 7.5, 8.4], "optB88-vdW": [8.3, 9.3, 9.9], "RPBE": [8.7, 9.5, 10.2], "range": [2.5, 2.0, 1.8], "range_without_RPBE": [2.1, 1.8, 1.5]}}, "backward": {"rev-vdW-DF2_zero_point_change_to_the_top_eV": -0.02, "rev-vdW-DF2_prefactor_over_the_top_at_300_°C_per_s": "5.9e+11", "log10_rate_constant_per_s": {"rev-vdW-DF2": [8.7, 9.2, 9.6], "r²SCAN+rVV10": [8.8, 9.3, 9.7], "optB88-vdW": [8.8, 9.3, 9.7], "RPBE": [7.0, 7.9, 8.5], "range": [1.8, 1.4, 1.2], "range_without_RPBE": [0.1, 0.1, 0.1]}}, "from_the_gas": {"about": "Of an ideal gas that is trapped at every collision, and then either leaves or takes this step, on 15 sites a nm².", "collisions_per_site_and_s_at_10_Pa": [7300.0, 6600.0, 6100.0], "log10_chance_per_collision": {"rev-vdW-DF2": [0.0, 0.0, 0.0], "r²SCAN+rVV10": [0.0, 0.0, 0.0], "optB88-vdW": [0.0, 0.0, 0.0], "RPBE": [-0.4, -1.4, -2.2], "range": [0.4, 1.4, 2.2], "range_without_RPBE": [0.0, 0.0, 0.0]}}}, "in_rev-vdW-DF2": {"apart": {"Al(CH3)2(Cp)*": "Al to 1 Al and 2 Ir; C to 1 Ir (×5); C to 1 Al", "Al(CH3)2*": "Al to 2 Al and 2 Ir; C to 1 Ir", "(Cp)*": "C to 1 Ir (×3); C to 1 Al"}, "along_the_path": {"before": {"eV_against_the_top_on_the_structures_mesh": -0.54, "parting_Al1–C14_Å": 2.16, "bonded": "Al to 1 Al and 2 Ir; C to 1 Ir (×5); C to 1 Al"}, "top": {"eV_against_the_top_on_the_structures_mesh": 0.0, "parting_Al1–C14_Å": 2.69, "bonded": "Al to 2 Al and 2 Ir; C to 1 Ir (×4)"}, "after": {"eV_against_the_top_on_the_structures_mesh": -0.01, "parting_Al1–C14_Å": 2.99, "bonded": "Al to 2 Al and 2 Ir; C to 1 Ir (×4)"}}, "at_the_top": {"bonds_to_the_slab_Å": {"Al1–Ir(s)": [2.4, 2.6], "Al1–Al(s)": [2.85, 2.96], "C6–Ir(s)": [2.23], "C10–Ir(s)": [2.24], "C16–Ir(s)": [2.32], "C18–Ir(s)": [2.24]}, "own_bonds_Å": {"Al1–C2": 1.97, "Al1–C6": 2.42, "C10–C12": 1.45, "C12–C14": 1.4, "C14–C16": 1.47, "C10–C18": 1.5, "C16–C18": 1.45}, "bader_charge_e": 0.5, "bader_charges_e": {"Al1": 2.05, "C2": -0.71, "C6": -0.33, "C10": -0.11, "C12": -0.06, "C14": -0.26, "C16": -0.1, "C18": -0.17}, "work_function_eV": {"clean": 5.22, "with_it": 4.22}, "d_band_centre_of_the_bonded_atoms_when_clean_eV": -1.69, "largest_move_of_a_slab_atom_Å": 0.26, "wavenumbers_cm-1": "116i 80 91 108 126 142 144 160 170 181 222 267 285 297 350 400 567 598 609 628 666 686 717 750 765 801 813 836 885 895 939 950 1015 1039 1045 1179 1213 1225 1250 1293 1335 1393 1400 1404 1410 1440 2890 2923 2939 2985 2993 3010 3032 3046 3053 3094 3111", "structure_Å": "Al1 0.00 0.00 1.85; C2 -0.83 0.08 3.63; H3 -1.65 0.82 3.59; H4 -0.16 0.37 4.45; H5 -1.29 -0.89 3.87; C6 1.25 2.04 2.17; H7 0.37 2.50 2.64; H8 1.63 1.27 2.87; H9 2.05 2.80 2.17; C10 4.36 -1.71 1.98; H11 5.36 -1.61 2.42; C12 3.32 -0.84 2.48; H13 3.51 0.19 2.79; C14 2.10 -1.52 2.58; H15 1.29 -1.23 3.26; C16 2.32 -2.91 2.15; H17 1.69 -3.72 2.53; C18 3.73 -3.07 1.91; H19 4.28 -3.94 2.28; Al(s) 1.85 -0.95 -0.10; Al(s) -1.66 1.51 -0.08; Ir(s) 1.01 1.54 0.02; Ir(s) -0.75 -0.97 -0.21; Ir(s) 4.45 -0.98 -0.14; Ir(s) 2.75 -3.37 -0.08"}}, "notes": ["No barrier was sought between the gas and its adsorbed state."], "doubts": ["Some of these results are doubtful; see the notes after them."], "notes_on_the_results": {"doubts": ["Al(CH3)2(Cp)* has a ring that lies on the slab, and holds its Al by only one carbon, so it's well on the way to splitting."]}, "run_times": ["a search for a fragment's poses with the learned potential PET-MAD (83 atoms): 988 s on 16 vCPUs (AMD EPYC).", "a search for a step's saddles with the learned potential PET-MAD (83 atoms): 2,988 s on 16 vCPUs (Intel Xeon).", "rev-vdW-DF2 search for a saddle and its ends in our DFT code, with the learned potential PET-MAD choosing the steps, 2 runs (83 atoms): 509 to 2,620 s each on 16 vCPUs (Intel Xeon).", "rev-vdW-DF2 relaxation of a slab in our DFT code (64 atoms): 18 s on 16 vCPUs (AMD EPYC).", "rev-vdW-DF2 single point on a slab in our DFT code, with a search for lower electronic states, 3 runs (64 to 83 atoms): 13 to 201 s each on 16 vCPUs (AMD EPYC).", "r²SCAN+rVV10 single point on a slab in our DFT code, with a search for lower electronic states, 2 runs (64 to 83 atoms): 79 to 98 s each on 16 vCPUs (AMD EPYC).", "optB88-vdW single point on a slab in our DFT code, with a search for lower electronic states, 2 runs (64 to 83 atoms): 30 to 37 s each on 16 vCPUs (AMD EPYC).", "RPBE single point on a slab in our DFT code, with a search for lower electronic states, 2 runs (64 to 83 atoms): 19 to 45 s each on 16 vCPUs (AMD EPYC).", "searches for saddles and their ends with a learned potential, and not DFT (83 atoms): 36 s on one shared H100.", "rev-vdW-DF2 force constants of an adsorbate by finite differences in our DFT code, 4 runs (83 atoms): 386 to 601 s each on 16 vCPUs (Intel Xeon)."]}